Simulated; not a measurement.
{"formula": "ZnAl2Te4", "space_group": "I-4", "property": "point defect", "of": {"defect": "Nd on Zn's site"}, "method": {"name": "r²SCAN+rVV10 supercell at one k-point, searched from several starting structures in PBEsol, corrected for its size, and set against HSE06's band edges, with the 4f electrons of Nd held in the core, as many as Nd³⁺ has", "program": "VASP 6.6.1, with our DFT code for the band edges and the permittivity, and pydefect 0.10.1 for the correction", "known_error": "This sort of defect wasn't checked systematically, but donors' levels deeper than 0.1 eV were 0.4 eV from measured ones on average, and anion vacancies' 0.6 eV; any level at which the 4f shell of Nd gains or loses an electron is missing, and so is any charge that needs one; formation energies were 0.5 eV off for Schottky and Frenkel pairs, nearly all in halides, and a like calculation of neutral oxygen vacancies was 0.8 eV off."}, "notes": ["Charges from +1 to −3 were calculated, in a supercell of 56 atoms whose images lie 12.0 Å apart. There, at one mean-value k-point, away from Γ, VASP relaxed 25 defect structures with PBEsol, and then, with r²SCAN+rVV10, the best at each charge that the defect held. A relaxation stops, often at its first step in the second functional, once it is predicted to gain under 4 meV more in the first or 8 meV in the second, and that gain is counted. One that runs out of steps may have up to 50 meV left. The size correction (after Kumagai and Oba) uses a static permittivity of 9.6 to 9.8 by axis.", "The remaining notes are on the crystal's structure and ground state.", "The gap in r²SCAN+rVV10 is typically 20 to 30% too narrow, by our tests.", "With spin–orbit coupling a gap in r²SCAN+rVV10 is usually too narrow, so it needn't be nearer the real one than the gap without."], "caution": "Some of these results are doubtful; see the notes after them.", "structure": {"cell": {"a": 6, "c": 11.829}, "sites": [["Zn", "2a", 0, 0, 0], ["Al", "2b", 0, 0, 0.5], ["Al", "2c", 0, 0.5, 0.25], ["Te", "8g", 0.2349, 0.2617, 0.6328]], "relaxed_in": "r²SCAN+rVV10", "starting_structure": "a calculated one from the Materials Project"}, "values": {"host_band_gap_eV": 2.44, "stable_charges": [1, 0, -1], "transition_levels": [{"charges": "+1/0", "above_valence_band_eV": 1.76, "below_conduction_band_eV": 0.68, "kind": "electron localised at the defect"}, {"charges": "0/-1", "above_valence_band_eV": null, "below_conduction_band_eV": null}], "formation_energy_with_fermi_level_at_valence_band_top_eV": {"+1": 0.54, "0": 2.3, "-1": 4.57, "-2": 7.51}, "formation_energy_with_fermi_level_in_mid_gap_eV": 1.76, "growth_for_these_energies": {"favours_the_defect": "most", "chemical_potentials_from_elements_at_0_K_eV": {"Nd": -3.03, "Zn": -0.33}, "in_equilibrium_with": ["elemental Al", "solid Al₇Te₁₀ from the Materials Project", "solid Nd₂Te₃ from the Materials Project"]}, "unpaired_electrons_outside_4f_shells": {"+1": 0, "0": 1, "-1": 0}, "capture_of_a_carrier": {"charge_before": 0, "captures": "hole", "zero_phonon_line_eV": 1.76, "relaxation_energy_eV": 0.4, "mean_phonon_energy_meV": 22, "huang_rhys_factor": null, "classical_barrier_to_nonradiative_capture_eV": 1.14, "emission_peak_if_radiative_eV": 1.36, "emission_width_at_300_K_eV": 0.35}}, "ground_state": {"method": "r²SCAN+rVV10", "program": "our DFT code", "energy_above_hull_meV_per_atom": 0, "magnetic_order": "none"}, "notes_on_the_results": {"notes": ["Aligned by the mean electrostatic potential, HSE06's valence-band top lies 0.26 eV below r²SCAN+rVV10's, and its conduction-band bottom 0.15 eV above r²SCAN+rVV10's, whose gap is 2.04 eV with the supercell's settings. These values leave out spin–orbit coupling, which narrows the ground state's gap by 0.27 eV. Unless it is said below, a deep level stays put while those edges move, so its depth changes by that edge's shift.", "At the level (+1/0) the electron is localised on a single Nd (one with 7 Te neighbours). Its energy is taken from the orbital that it fills, in the distorted cell with that orbital empty, since r²SCAN would spread it out, and moves with the conduction-band bottom from r²SCAN to HSE06. The level (0/−1) isn't settled, since if the localised electron comes out too deep, it comes out too near the conduction band. The crossing (+1/−1) doesn't depend on that, and lies 2.01 eV above the valence-band top.", "At a charge of +1, it has 5 Te at 2.94 to 3.54 Å and 2 Al at 3.45 to 3.51 Å, where Zn had 4 Te at 2.65 Å, and lies 1.4 Å off the site. At a charge of −1, it has 2 Al at 2.81 to 3.22 Å and 6 Te at 3.04 to 3.36 Å, where Zn had 4 Te at 2.65 Å (of which 1 Te is now 4.65 Å away), and lies 2.3 Å off the site. At a charge of 0 the defect has the localised electron. 55% of its orbital is on one Nd, with 8% on one Te nearby. The Nd's 7 bonds to Te, of 2.94 to 3.82 Å, change by between −0.36 and +0.68 Å. The Nd moves 0.55 Å relative to those neighbours.", "At a charge of 0 the defect can capture a hole from the valence-band top, which frees 1.76 eV. The atoms then move, by 8.1 amu^½ Å in mass-weighted distance, and give 0.40 eV to phonons, so the emission peaks at 1.36 eV. Of that relaxation, 0.04 eV is the correction for the cell's size, mostly for the ions' polarisation beyond it. The motion and its forces are only those within the cell. By the forces that set off that motion, the phonons' mean energy is 22 meV, and so the Huang–Rhys factor is 19. That makes the band 0.22 eV wide at half its height in the cold, and 0.35 eV at 300 K. The two states' parabolas cross 1.1 eV up, which is the classical barrier to capture without light. Any error in HSE06's gap passes into these energies. Stiff modes rule the phonons' mean energy, and far softer ones the atoms' motion, so that Huang–Rhys factor can't be trusted. This isn't the light of a transition within Nd's own d or f shells, which wasn't calculated. In our tests in GaN, this method's emission peaks were 0.15 to 0.9 eV too low.", "At a charge of −3 at least one starting structure didn't settle, or rearranged the whole cell, and is left out. The 4f electrons of Nd are held in the core, so any band edge, level or trapping that they would bring is left out.", "These numbers aren't settled, and are only for information. Counted from the valence-band top, the runs put the level (0/−1) at 2.26 eV.", "With the Fermi level at the valence-band top, the formation energy is 10.70 eV at a charge of −3. By these runs that charge is never stable, and in a larger cell the defect may not keep it.", "The charge 0 is stable by only 0.25 eV, which is within this method's error, so it may not be stable at all. At a charge of −1 it has moved so far that it is really an interstitial beside a vacancy. Only the nearest neighbours are listed, so longer bonds may be left out. HSE06 often makes so wide a gap too narrow, by a few tenths of an eV or, in the widest, by over 2 eV, so levels may lie further from one edge or both than is given, and one just inside the true gap may be missed. The edges' error also passes into the formation energies of charged states, and of those with a shallow or localised carrier."]}, "run_times": {"this_property": ["Our DFT code, r²SCAN single point, 2 runs (7 atoms): 8 s (4×4×4 k-mesh) and 13 s (200 k-points) on 4 vCPUs (AMD EPYC).", "Our DFT code, r²SCAN single point with band energies, 3 runs (7 atoms): from 8 s (5×5×5 k-mesh, bands at 4 k-points) to 15 s (4×4×4 k-mesh, bands at 62 k-points) on 4 vCPUs (AMD EPYC), summing to 37 s.", "Our DFT code, HSE06 single point with band energies (7 atoms, 4×4×4 k-mesh, bands at 2 k-points): 48 s on 16 vCPUs (AMD EPYC).", "Our DFT code, r²SCAN DFPT Γ-point phonons, permittivity and Born charges with their ground state (7 atoms, 75 k-points, 7×7×7 k-mesh for the density and further k-points of its own for the field's response): 44 s on 16 vCPUs (AMD EPYC).", "pydefect, finite-size charge corrections, 36 runs: 2 to 3 s each on 4 vCPUs (AMD EPYC), summing to 86 s.", "Its runs, timed or not, include those on the perfect crystal, and any on an element, but not those behind its hull of competing phases."]}}